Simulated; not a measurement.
{"material": "amorphous Al₂Ti₂O₇ on GaN", "family": "amorphous insulators on GaN and silicon carbide", "design": {"channel": "GaN", "host": "Ti", "guest": "Al", "share": 0.5, "nitrogen": 0}, "what": "one periodic stack of amorphous Al₂Ti₂O₇ and GaN(0001), with two interfaces", "formula": "Al22Ga120Ti22H18N120O86", "method": "Quenched from the melt with the learned potential PET-MAD, and partly relaxed in r²SCAN with the channel's inner planes held. The barriers use this stack's line-up, HSE06 edges for the channel, and dielectric-dependent PBE0 edges for the vibrating glass. The channel is two mirrored halves, whose backs are capped with hydrogen and face each other across a gap.", "check_against_measurements": {"summary": "Barriers for holes were compared with 18 photoemission values from three groups, mostly of simple oxides on GaN. A change of insulator within one group's values was 0.63 eV off, against 1.03 eV for predicting no change, but among the metal oxides alone it was hardly better than predicting no change. Barriers for electrons failed the same check (1.6 eV off, no better than no change), and oxynitrides, the interface's own dipole and the other properties are unchecked.", "properties": {"barrier for holes": {"bar": "missed, with an error in a change of 0.63 eV, where 0.5 was allowed and predicting no change gives 1.03", "least_change_taken_as_resolved": "0.65 eV"}}, "failed": {"barrier for electrons": "an error in a change of 1.63 eV, against a bar of 0.50 and 1.60 for predicting no change"}}, "known_limit": "Against 12 measured cases on GaN and SiC, ten of this method's conduction edges were within about 0.8 eV, as often high as low. MgO's was about 3 eV too low, and that of an oxide of Al and Ti 1.5 eV too high. So a change in the barrier for electrons between insulators was no better than predicting none.", "caveats": ["By our own rule, a cell is partly crystallised if its cations' strongest Bragg peak is over half a perfect crystal's. Glassy ones have 0.15 to 0.4 of it, and some lie between.", "The hybrid's gaps of these glasses can miss those of real films by about 2 eV either way. Silica's is 9.9 eV against a measured 8.9 (Afanas'ev and Stesmans, 2000), and MgO's barriers on GaN are 2.3 eV for holes and 0.1 for electrons, against a measured 1.2 and 2.8 (Supardan and colleagues, 2019)."], "why_null": "On GaN, this method put the conduction edge about 3 eV too low for MgO, and 1.5 eV too high for an oxide of Al and Ti, so it gives no barrier for electrons for insulators like those.", "against_photoemission": "This very pair wasn't compared. In the check's Al₀.₆₄Ti₀.₃₆O₁.₆₈ on GaN, the insulator's conduction edge over the channel's valence edge is 1.55 eV above one group's measured value, and the barrier for holes is 0.66 eV above one group's measured value. This design may miss by another amount.", "quench_ps": 13.8, "partly_crystallised": false, "strongest_bragg_peak_of_the_cations": 0.197, "barriers_ev": {"electrons": null, "holes": 0.677}, "r2scan_gap_at_one_k_point_ev": 1.878, "largest_force_left_ev_angstrom": 0.099, "structure_from_learned_potential": {"lattice_angstrom": [[9.567, 5.524, 0.0], [-9.567, 5.524, 0.0], [0.0, 0.0, 46.915]], "sites_fractional": [["Ga", 0.0024, 0.5079, 0.5998], ["Ga", 0.1662, 0.8396, 0.5986], ["Ga", 0.997, 0.0033, 0.6002], ["Ga", 0.16, 0.3365, 0.5992], ["Ga", 0.3319, 0.6722, 0.596], ["Ga", 0.3303, 0.1691, 0.5981], ["Ga", 0.4977, 0.4994, 0.5955], ["Ga", 0.6609, 0.8287, 0.5962], ["Ga", 0.4998, 0.0002, 0.5964], ["Ga", 0.661, 0.3293, 0.5959], ["Ga", 0.8275, 0.6673, 0.5998], ["Ga", 0.8322, 0.1685, 0.5973], ["N", 0.1646, 0.6726, 0.5837], ["N", 0.3331, 0.0039, 0.5847], ["N", 0.163, 0.1698, 0.5853], ["N", 0.3286, 0.5009, 0.5853], ["N", 0.499, 0.8344, 0.5824], ["N", 0.4952, 0.3313, 0.5831], ["N", 0.6649, 0.6653, 0.5829], ["N", 0.8307, 0.9985, 0.5852], ["N", 0.6667, 0.1662, 0.5829], ["N", 0.831, 0.5011, 0.5864], ["N", 0.9963, 0.8357, 0.5863], ["N", 0.9964, 0.3391, 0.5845], ["Ga", 0.1659, 0.6674, 0.5425], ["Ga", 0.3332, 0.0004, 0.5428], ["Ga", 0.166, 0.1671, 0.5433], ["Ga", 0.3321, 0.4997, 0.5428], ["Ga", 0.5001, 0.8335, 0.5417], ["Ga", 0.4991, 0.3324, 0.542], ["Ga", 0.6671, 0.6666, 0.542], ["Ga", 0.8335, 0.9998, 0.543], ["Ga", 0.667, 0.1664, 0.542], ["Ga", 0.8338, 0.5007, 0.5435], ["Ga", 0.9993, 0.8337, 0.5436], ["Ga", 0.9997, 0.3347, 0.5429], ["N", 0.0, 0.5, 0.529], ["N", 0.1667, 0.8333, 0.529], ["N", 0.0, 0.0, 0.529], ["N", 0.1667, 0.3333, 0.529], ["N", 0.3333, 0.6667, 0.529], ["N", 0.3333, 0.1667, 0.529], ["N", 0.5, 0.5, 0.529], ["N", 0.6667, 0.8333, 0.529], ["N", 0.5, 0.0, 0.529], ["N", 0.6667, 0.3333, 0.529], ["N", 0.8333, 0.6667, 0.529], ["N", 0.8333, 0.1667, 0.529], ["Ga", 0.0, 0.5, 0.4873], ["Ga", 0.1667, 0.8333, 0.4873], ["Ga", 0.0, 0.0, 0.4873], ["Ga", 0.1667, 0.3333, 0.4873], ["Ga", 0.3333, 0.6667, 0.4873], ["Ga", 0.3333, 0.1667, 0.4873], ["Ga", 0.5, 0.5, 0.4873], ["Ga", 0.6667, 0.8333, 0.4873], ["Ga", 0.5, 0.0, 0.4873], ["Ga", 0.6667, 0.3333, 0.4873], ["Ga", 0.8333, 0.6667, 0.4873], ["Ga", 0.8333, 0.1667, 0.4873], ["N", 0.1667, 0.6667, 0.4737], ["N", 0.3333, 1.0, 0.4737], ["N", 0.1667, 0.1667, 0.4737], ["N", 0.3333, 0.5, 0.4737], ["N", 0.5, 0.8333, 0.4737], ["N", 0.5, 0.3333, 0.4737], ["N", 0.6667, 0.6667, 0.4737], ["N", 0.8333, 1.0, 0.4737], ["N", 0.6667, 0.1667, 0.4737], ["N", 0.8333, 0.5, 0.4737], ["N", 0.0, 0.8333, 0.4737], ["N", 1.0, 0.3333, 0.4737], ["Ga", 0.1667, 0.6667, 0.432], ["Ga", 0.3333, 1.0, 0.432], ["Ga", 0.1667, 0.1667, 0.432], ["Ga", 0.3333, 0.5, 0.432], ["Ga", 0.5, 0.8333, 0.432], ["Ga", 0.5, 0.3333, 0.432], ["Ga", 0.6667, 0.6667, 0.432], ["Ga", 0.8333, 1.0, 0.432], ["Ga", 0.6667, 0.1667, 0.432], ["Ga", 0.8333, 0.5, 0.432], ["Ga", 0.0, 0.8333, 0.432], ["Ga", 1.0, 0.3333, 0.432], ["N", 0.0, 0.5, 0.4183], ["N", 0.1667, 0.8333, 0.4183], ["N", 0.0, 0.0, 0.4183], ["N", 0.1667, 0.3333, 0.4183], ["N", 0.3333, 0.6667, 0.4183], ["N", 0.3333, 0.1667, 0.4183], ["N", 0.5, 0.5, 0.4183], ["N", 0.6667, 0.8333, 0.4183], ["N", 0.5, 0.0, 0.4183], ["N", 0.6667, 0.3333, 0.4183], ["N", 0.8333, 0.6667, 0.4183], ["N", 0.8333, 0.1667, 0.4183], ["Ga", 0.0, 0.5, 0.3766], ["Ga", 0.1667, 0.8333, 0.3766], ["Ga", 0.0, 0.0, 0.3766], ["Ga", 0.1667, 0.3333, 0.3766], ["Ga", 0.3333, 0.6667, 0.3766], ["Ga", 0.3333, 0.1667, 0.3766], ["Ga", 0.5, 0.5, 0.3766], ["Ga", 0.6667, 0.8333, 0.3766], ["Ga", 0.5, 0.0, 0.3766], ["Ga", 0.6667, 0.3333, 0.3766], ["Ga", 0.8333, 0.6667, 0.3766], ["Ga", 0.8333, 0.1667, 0.3766], ["N", 0.1667, 0.6667, 0.363], ["N", 0.3333, 1.0, 0.363], ["N", 0.1667, 0.1667, 0.363], ["N", 0.3333, 0.5, 0.363], ["N", 0.5, 0.8333, 0.363], ["N", 0.5, 0.3333, 0.363], ["N", 0.6667, 0.6667, 0.363], ["N", 0.8333, 1.0, 0.363], ["N", 0.6667, 0.1667, 0.363], ["N", 0.8333, 0.5, 0.363], ["N", 0.0, 0.8333, 0.363], ["N", 1.0, 0.3333, 0.363], ["H", 0.3333, 1.0, 0.3412], ["H", 0.1667, 0.1667, 0.3412], ["H", 0.3333, 0.5, 0.3412], ["H", 0.5, 0.8333, 0.3412], ["H", 0.6667, 0.6667, 0.3412], ["H", 0.6667, 0.1667, 0.3412], ["H", 0.8333, 0.5, 0.3412], ["H", 0.0, 0.8333, 0.3412], ["H", 1.0, 0.3333, 0.3412], ["Ga", 0.9993, 0.4973, 0.0025], ["Ga", 0.1705, 0.8375, 0.9999], ["Ga", 0.9964, 0.9909, 0.9973], ["Ga", 0.1642, 0.3292, 0.9984], ["Ga", 0.3344, 0.6677, 0.0009], ["Ga", 0.3368, 0.1593, 0.9972], ["Ga", 0.5014, 0.4966, 0.0067], ["Ga", 0.6614, 0.8298, 0.0011], ["Ga", 0.4976, 0.9947, 0.9996], ["Ga", 0.6755, 0.3284, 0.9983], ["Ga", 0.8314, 0.6611, 0.0017], ["Ga", 0.8307, 0.1563, 0.9985], ["N", 0.1678, 0.6678, 0.014], ["N", 0.3371, 0.0005, 0.0148], ["N", 0.1677, 0.1623, 0.0103], ["N", 0.3324, 0.4965, 0.0134], ["N", 0.4971, 0.8301, 0.0149], ["N", 0.5052, 0.3303, 0.0121], ["N", 0.6655, 0.6648, 0.0147], ["N", 0.8344, 0.9934, 0.0137], ["N", 0.6658, 0.1589, 0.0135], ["N", 0.8329, 0.4951, 0.0151], ["N", 0.9984, 0.8291, 0.0137], ["N", 0.9973, 0.3265, 0.0131], ["Ga", 0.167, 0.668, 0.0555], ["Ga", 0.3343, 0.0002, 0.0555], ["Ga", 0.1668, 0.1653, 0.0538], ["Ga", 0.3316, 0.4996, 0.0559], ["Ga", 0.4998, 0.8338, 0.0558], ["Ga", 0.5009, 0.3305, 0.0552], ["Ga", 0.6681, 0.6682, 0.0564], ["Ga", 0.8344, 0.9998, 0.055], ["Ga", 0.6666, 0.1652, 0.0548], ["Ga", 0.8328, 0.4989, 0.0559], ["Ga", 0.0004, 0.8337, 0.055], ["Ga", 0.9989, 0.3314, 0.055], ["N", 0.0, 0.5, 0.069], ["N", 0.1667, 0.8333, 0.069], ["N", 0.0, 0.0, 0.069], ["N", 0.1667, 0.3333, 0.069], ["N", 0.3333, 0.6667, 0.069], ["N", 0.3333, 0.1667, 0.069], ["N", 0.5, 0.5, 0.069], ["N", 0.6667, 0.8333, 0.069], ["N", 0.5, 0.0, 0.069], ["N", 0.6667, 0.3333, 0.069], ["N", 0.8333, 0.6667, 0.069], ["N", 0.8333, 0.1667, 0.069], ["Ga", 0.0, 0.5, 0.1107], ["Ga", 0.1667, 0.8333, 0.1107], ["Ga", 0.0, 0.0, 0.1107], ["Ga", 0.1667, 0.3333, 0.1107], ["Ga", 0.3333, 0.6667, 0.1107], ["Ga", 0.3333, 0.1667, 0.1107], ["Ga", 0.5, 0.5, 0.1107], ["Ga", 0.6667, 0.8333, 0.1107], ["Ga", 0.5, 0.0, 0.1107], ["Ga", 0.6667, 0.3333, 0.1107], ["Ga", 0.8333, 0.6667, 0.1107], ["Ga", 0.8333, 0.1667, 0.1107], ["N", 0.1667, 0.6667, 0.1244], ["N", 0.3333, 1.0, 0.1244], ["N", 0.1667, 0.1667, 0.1244], ["N", 0.3333, 0.5, 0.1244], ["N", 0.5, 0.8333, 0.1244], ["N", 0.5, 0.3333, 0.1244], ["N", 0.6667, 0.6667, 0.1244], ["N", 0.8333, 1.0, 0.1244], ["N", 0.6667, 0.1667, 0.1244], ["N", 0.8333, 0.5, 0.1244], ["N", 0.0, 0.8333, 0.1244], ["N", 1.0, 0.3333, 0.1244], ["Ga", 0.1667, 0.6667, 0.1661], ["Ga", 0.3333, 1.0, 0.1661], ["Ga", 0.1667, 0.1667, 0.1661], ["Ga", 0.3333, 0.5, 0.1661], ["Ga", 0.5, 0.8333, 0.1661], ["Ga", 0.5, 0.3333, 0.1661], ["Ga", 0.6667, 0.6667, 0.1661], ["Ga", 0.8333, 1.0, 0.1661], ["Ga", 0.6667, 0.1667, 0.1661], ["Ga", 0.8333, 0.5, 0.1661], ["Ga", 0.0, 0.8333, 0.1661], ["Ga", 1.0, 0.3333, 0.1661], ["N", 0.0, 0.5, 0.1797], ["N", 0.1667, 0.8333, 0.1797], ["N", 0.0, 0.0, 0.1797], ["N", 0.1667, 0.3333, 0.1797], ["N", 0.3333, 0.6667, 0.1797], ["N", 0.3333, 0.1667, 0.1797], ["N", 0.5, 0.5, 0.1797], ["N", 0.6667, 0.8333, 0.1797], ["N", 0.5, 0.0, 0.1797], ["N", 0.6667, 0.3333, 0.1797], ["N", 0.8333, 0.6667, 0.1797], ["N", 0.8333, 0.1667, 0.1797], ["Ga", 0.0, 0.5, 0.2214], ["Ga", 0.1667, 0.8333, 0.2214], ["Ga", 0.0, 0.0, 0.2214], ["Ga", 0.1667, 0.3333, 0.2214], ["Ga", 0.3333, 0.6667, 0.2214], ["Ga", 0.3333, 0.1667, 0.2214], ["Ga", 0.5, 0.5, 0.2214], ["Ga", 0.6667, 0.8333, 0.2214], ["Ga", 0.5, 0.0, 0.2214], ["Ga", 0.6667, 0.3333, 0.2214], ["Ga", 0.8333, 0.6667, 0.2214], ["Ga", 0.8333, 0.1667, 0.2214], ["N", 0.1667, 0.6667, 0.2351], ["N", 0.3333, 1.0, 0.2351], ["N", 0.1667, 0.1667, 0.2351], ["N", 0.3333, 0.5, 0.2351], ["N", 0.5, 0.8333, 0.2351], ["N", 0.5, 0.3333, 0.2351], ["N", 0.6667, 0.6667, 0.2351], ["N", 0.8333, 1.0, 0.2351], ["N", 0.6667, 0.1667, 0.2351], ["N", 0.8333, 0.5, 0.2351], ["N", 0.0, 0.8333, 0.2351], ["N", 1.0, 0.3333, 0.2351], ["H", 0.3333, 1.0, 0.2568], ["H", 0.1667, 0.1667, 0.2568], ["H", 0.3333, 0.5, 0.2568], ["H", 0.5, 0.8333, 0.2568], ["H", 0.6667, 0.6667, 0.2568], ["H", 0.6667, 0.1667, 0.2568], ["H", 0.8333, 0.5, 0.2568], ["H", 0.0, 0.8333, 0.2568], ["H", 1.0, 0.3333, 0.2568], ["O", 0.8198, 0.6398, 0.703], ["O", 0.6821, 0.6866, 0.8052], ["Al", 0.0687, 0.897, 0.9384], ["Ti", 0.1057, 0.0271, 0.8114], ["Ti", 0.6352, 0.6247, 0.6568], ["O", 0.1724, 0.0042, 0.6957], ["Al", 0.2001, 0.1648, 0.7138], ["O", 0.9428, 0.4826, 0.7234], ["O", 0.5503, 0.8739, 0.7334], ["O", 0.327, 0.6673, 0.961], ["O", 0.8139, 0.1038, 0.9602], ["O", 0.542, 0.189, 0.8261], ["Al", 0.2639, 0.6024, 0.7739], ["Ti", 0.9329, 0.3959, 0.8809], ["O", 0.7531, 0.3014, 0.6755], ["O", 0.4841, 0.1497, 0.764], ["O", 0.0922, 0.1617, 0.7408], ["O", 0.7435, 0.319, 0.9627], ["Ti", 0.1813, 0.7144, 0.6553], ["O", 0.1081, 0.5236, 0.9091], ["Ti", 0.1674, 0.5155, 0.9446], ["O", 0.3595, 0.7622, 0.6852], ["O", 0.3637, 0.2345, 0.7303], ["O", 0.8911, 0.1411, 0.7671], ["Ti", 0.5727, 0.1748, 0.8624], ["O", 0.7997, 0.6201, 0.964], ["Al", 0.1669, 0.0629, 0.6598], ["O", 0.5594, 0.7073, 0.6845], ["O", 0.6198, 0.5864, 0.7447], ["O", 0.0217, 0.7311, 0.9241], ["Ti", 0.9974, 0.1959, 0.66], ["O", 0.6525, 0.3536, 0.7252], ["Al", 0.7745, 0.1465, 0.7907], ["Ti", 0.4798, 0.8197, 0.9346], ["O", 0.6366, 0.5467, 0.8827], ["O", 0.033, 0.5732, 0.8179], ["O", 0.274, 0.5483, 0.8079], ["O", 0.0447, 0.5677, 0.6379], ["Ti", 0.5065, 0.8271, 0.6569], ["O", 0.5087, 0.4781, 0.6342], ["O", 0.7935, 0.6714, 0.6384], ["Ti", 0.8008, 0.3186, 0.7111], ["O", 0.2495, 0.6565, 0.8619], ["O", 0.5467, 0.3803, 0.7862], ["O", 0.7891, 0.8087, 0.9173], ["O", 0.0146, 0.0371, 0.6403], ["Al", 0.161, 0.5316, 0.8344], ["Ti", 0.6746, 0.5685, 0.7791], ["O", 0.3277, 0.5928, 0.739], ["O", 0.8031, 0.4816, 0.9104], ["O", 0.6673, 0.9631, 0.9176], ["O", 0.8699, 0.6003, 0.7768], ["O", 0.1115, 0.3331, 0.6374], ["O", 0.823, 0.1532, 0.8259], ["O", 0.0435, 0.3708, 0.8544], ["O", 0.8904, 0.0857, 0.8771], ["O", 0.2549, 0.113, 0.7896], ["Al", 0.7876, 0.5347, 0.8745], ["O", 0.0229, 0.5248, 0.963], ["O", 0.4792, 0.6802, 0.9142], ["O", 0.4824, 0.9738, 0.9602], ["O", 0.7798, 0.3151, 0.7872], ["Ti", 0.4643, 0.9481, 0.7599], ["O", 0.6027, 0.0331, 0.8654], ["O", 0.6123, 0.7721, 0.6342], ["O", 0.1631, 0.3668, 0.96], ["O", 0.3201, 0.1732, 0.6387], ["Ti", 0.8941, 0.5682, 0.9408], ["Ti", 0.7233, 0.1842, 0.9365], ["O", 0.6106, 0.2652, 0.6333], ["O", 0.1785, 0.865, 0.6387], ["O", 0.1171, 0.7337, 0.6912], ["Al", 0.7749, 0.7838, 0.8357], ["O", 0.1538, 0.0753, 0.8487], ["Ti", 0.3822, 0.0498, 0.9339], ["O", 0.1983, 0.0111, 0.9138], ["O", 0.1547, 0.2032, 0.6803], ["O", 0.6343, 0.8208, 0.9629], ["O", 0.9037, 0.9561, 0.8278], ["O", 0.2899, 0.3621, 0.7698], ["O", 0.0844, 0.2026, 0.8073], ["O", 0.8589, 0.2701, 0.9106], ["O", 0.5654, 0.4622, 0.6825], ["O", 0.0749, 0.8321, 0.8096], ["O", 0.4745, 0.181, 0.6848], ["Al", 0.2242, 0.0194, 0.8755], ["O", 0.3363, 0.7151, 0.6345], ["Al", 0.6598, 0.5114, 0.7151], ["Ti", 0.445, 0.7124, 0.7141], ["O", 0.3758, 0.9809, 0.7258], ["Al", 0.6711, 0.148, 0.6533], ["Al", 0.9689, 0.6456, 0.7142], ["O", 0.8513, 0.681, 0.8481], ["Al", 0.0053, 0.7854, 0.7745], ["O", 0.7561, 0.3585, 0.8641], ["Al", 0.7097, 0.978, 0.8795], ["Al", 0.4925, 0.177, 0.7243], ["Ti", 0.4983, 0.2982, 0.658], ["Al", 0.3731, 0.2575, 0.7689], ["O", 0.19, 0.9073, 0.9641], ["O", 0.1552, 0.8384, 0.8658], ["O", 0.6788, 0.1432, 0.7289], ["O", 0.393, 0.1736, 0.9598], ["Ti", 0.958, 0.1411, 0.842], ["O", 0.6396, 0.9937, 0.6772], ["O", 0.0749, 0.7828, 0.7405], ["Ti", 0.6385, 0.6947, 0.8968], ["O", 0.9856, 0.586, 0.8714], ["O", 0.9655, 0.9179, 0.7737], ["O", 0.5304, 0.9918, 0.6348], ["Ti", 0.1844, 0.7137, 0.8891], ["Al", 0.7897, 0.934, 0.9426], ["Al", 0.2057, 0.8843, 0.714], ["O", 0.96, 0.9544, 0.9577], ["O", 0.6776, 0.8112, 0.8642], ["Al", 0.9294, 0.0188, 0.7515], ["O", 0.5606, 0.1512, 0.9195], ["O", 0.3237, 0.7872, 0.7725], ["Ti", 0.7333, 0.0278, 0.7113], ["O", 0.6013, 0.0216, 0.7861], ["O", 0.8969, 0.1923, 0.6946], ["O", 0.4033, 0.1206, 0.8783], ["O", 0.3392, 0.8355, 0.9144], ["O", 0.8206, 0.9388, 0.7228], ["Al", 0.5948, 0.2473, 0.7922], ["Ti", 0.1107, 0.2939, 0.7733], ["Al", 0.938, 0.4809, 0.7863], ["O", 0.8271, 0.162, 0.6369], ["O", 0.0741, 0.453, 0.7713], ["Al", 0.0254, 0.7125, 0.8395]]}, "structure_after_r2scan": {"lattice_angstrom": [[9.567, 5.524, 0.0], [-9.567, 5.524, 0.0], [0.0, 0.0, 46.915]], "sites_fractional": [["Ga", 0.0048, 0.5091, 0.6001], ["Ga", 0.1679, 0.8413, 0.5995], ["Ga", 0.0001, 0.0034, 0.5995], ["Ga", 0.1633, 0.3381, 0.5988], ["Ga", 0.3335, 0.6747, 0.5963], ["Ga", 0.3324, 0.1695, 0.5978], ["Ga", 0.4983, 0.4997, 0.5956], ["Ga", 0.662, 0.8296, 0.5961], ["Ga", 0.5024, 0.0015, 0.5969], ["Ga", 0.6636, 0.3303, 0.5974], ["Ga", 0.828, 0.6676, 0.6001], ["Ga", 0.8352, 0.1696, 0.5972], ["N", 0.166, 0.6747, 0.5839], ["N", 0.3345, 0.0034, 0.5848], ["N", 0.1656, 0.1707, 0.5848], ["N", 0.331, 0.5039, 0.585], ["N", 0.5008, 0.8362, 0.5824], ["N", 0.4985, 0.3323, 0.5834], ["N", 0.6656, 0.6655, 0.5829], ["N", 0.8329, 0.9988, 0.585], ["N", 0.6686, 0.1683, 0.5833], ["N", 0.8326, 0.5018, 0.5866], ["N", 0.998, 0.835, 0.5863], ["N", 0.9989, 0.3409, 0.5843], ["Ga", 0.166, 0.6677, 0.5428], ["Ga", 0.3333, 1.0, 0.543], ["Ga", 0.1664, 0.1674, 0.5431], ["Ga", 0.3324, 0.5002, 0.5429], ["Ga", 0.5002, 0.8338, 0.5418], ["Ga", 0.4998, 0.3326, 0.5423], ["Ga", 0.6672, 0.6666, 0.5421], ["Ga", 0.8337, 0.9998, 0.543], ["Ga", 0.6671, 0.1668, 0.5424], ["Ga", 0.8338, 0.5006, 0.5439], ["Ga", 0.9996, 0.8334, 0.5437], ["Ga", 1.0, 0.335, 0.543], ["N", 0.0, 0.5, 0.529], ["N", 0.1667, 0.8333, 0.529], ["N", 0.0, 0.0, 0.529], ["N", 0.1667, 0.3333, 0.529], ["N", 0.3333, 0.6667, 0.529], ["N", 0.3333, 0.1667, 0.529], ["N", 0.5, 0.5, 0.529], ["N", 0.6667, 0.8333, 0.529], ["N", 0.5, 0.0, 0.529], ["N", 0.6667, 0.3333, 0.529], ["N", 0.8333, 0.6667, 0.529], ["N", 0.8333, 0.1667, 0.529], ["Ga", 0.0, 0.5, 0.4873], ["Ga", 0.1667, 0.8333, 0.4873], ["Ga", 0.0, 0.0, 0.4873], ["Ga", 0.1667, 0.3333, 0.4873], ["Ga", 0.3333, 0.6667, 0.4873], ["Ga", 0.3333, 0.1667, 0.4873], ["Ga", 0.5, 0.5, 0.4873], ["Ga", 0.6667, 0.8333, 0.4873], ["Ga", 0.5, 0.0, 0.4873], ["Ga", 0.6667, 0.3333, 0.4873], ["Ga", 0.8333, 0.6667, 0.4873], ["Ga", 0.8333, 0.1667, 0.4873], ["N", 0.1667, 0.6667, 0.4737], ["N", 0.3333, 1.0, 0.4737], ["N", 0.1667, 0.1667, 0.4737], ["N", 0.3333, 0.5, 0.4737], ["N", 0.5, 0.8333, 0.4737], ["N", 0.5, 0.3333, 0.4737], ["N", 0.6667, 0.6667, 0.4737], ["N", 0.8333, 1.0, 0.4737], ["N", 0.6667, 0.1667, 0.4737], ["N", 0.8333, 0.5, 0.4737], ["N", 0.0, 0.8333, 0.4737], ["N", 1.0, 0.3333, 0.4737], ["Ga", 0.1667, 0.6667, 0.432], ["Ga", 0.3333, 1.0, 0.432], ["Ga", 0.1667, 0.1667, 0.432], ["Ga", 0.3333, 0.5, 0.432], ["Ga", 0.5, 0.8333, 0.432], ["Ga", 0.5, 0.3333, 0.432], ["Ga", 0.6667, 0.6667, 0.432], ["Ga", 0.8333, 1.0, 0.432], ["Ga", 0.6667, 0.1667, 0.432], ["Ga", 0.8333, 0.5, 0.432], ["Ga", 0.0, 0.8333, 0.432], ["Ga", 1.0, 0.3333, 0.432], ["N", 0.0, 0.5, 0.4183], ["N", 0.1667, 0.8333, 0.4183], ["N", 0.0, 0.0, 0.4183], ["N", 0.1667, 0.3333, 0.4183], ["N", 0.3333, 0.6667, 0.4183], ["N", 0.3333, 0.1667, 0.4183], ["N", 0.5, 0.5, 0.4183], ["N", 0.6667, 0.8333, 0.4183], ["N", 0.5, 0.0, 0.4183], ["N", 0.6667, 0.3333, 0.4183], ["N", 0.8333, 0.6667, 0.4183], ["N", 0.8333, 0.1667, 0.4183], ["Ga", 0.0, 0.5, 0.3766], ["Ga", 0.1667, 0.8333, 0.3766], ["Ga", 0.0, 0.0, 0.3766], ["Ga", 0.1667, 0.3333, 0.3766], ["Ga", 0.3333, 0.6667, 0.3766], ["Ga", 0.3333, 0.1667, 0.3766], ["Ga", 0.5, 0.5, 0.3766], ["Ga", 0.6667, 0.8333, 0.3766], ["Ga", 0.5, 0.0, 0.3766], ["Ga", 0.6667, 0.3333, 0.3766], ["Ga", 0.8333, 0.6667, 0.3766], ["Ga", 0.8333, 0.1667, 0.3766], ["N", 0.1667, 0.6667, 0.363], ["N", 0.3333, 1.0, 0.363], ["N", 0.1667, 0.1667, 0.363], ["N", 0.3333, 0.5, 0.363], ["N", 0.5, 0.8333, 0.363], ["N", 0.5, 0.3333, 0.363], ["N", 0.6667, 0.6667, 0.363], ["N", 0.8333, 1.0, 0.363], ["N", 0.6667, 0.1667, 0.363], ["N", 0.8333, 0.5, 0.363], ["N", 0.0, 0.8333, 0.363], ["N", 1.0, 0.3333, 0.363], ["H", 0.3333, 1.0, 0.3412], ["H", 0.1667, 0.1667, 0.3412], ["H", 0.3333, 0.5, 0.3412], ["H", 0.5, 0.8333, 0.3412], ["H", 0.6667, 0.6667, 0.3412], ["H", 0.6667, 0.1667, 0.3412], ["H", 0.8333, 0.5, 0.3412], ["H", 0.0, 0.8333, 0.3412], ["H", 1.0, 0.3333, 0.3412], ["Ga", 0.9997, 0.4987, 0.0025], ["Ga", 0.1709, 0.8395, 0.9999], ["Ga", 0.9965, 0.9923, 0.9973], ["Ga", 0.1642, 0.3307, 0.9982], ["Ga", 0.3349, 0.6688, 0.0009], ["Ga", 0.3375, 0.1622, 0.9983], ["Ga", 0.5018, 0.4979, 0.0063], ["Ga", 0.6621, 0.831, 0.0008], ["Ga", 0.4984, 0.9961, 0.0002], ["Ga", 0.675, 0.3284, 0.9981], ["Ga", 0.8324, 0.6621, 0.0012], ["Ga", 0.8307, 0.1577, 0.9982], ["N", 0.1686, 0.6694, 0.014], ["N", 0.3373, 0.0015, 0.015], ["N", 0.1674, 0.1638, 0.0106], ["N", 0.3328, 0.4974, 0.0133], ["N", 0.4979, 0.8309, 0.0149], ["N", 0.5063, 0.3323, 0.0126], ["N", 0.6666, 0.666, 0.0143], ["N", 0.8345, 0.9948, 0.0136], ["N", 0.6668, 0.1602, 0.0136], ["N", 0.8329, 0.4959, 0.0149], ["N", 0.999, 0.8307, 0.0136], ["N", 0.9975, 0.3278, 0.013], ["Ga", 0.1671, 0.6682, 0.0554], ["Ga", 0.3342, 0.0001, 0.0555], ["Ga", 0.1664, 0.1656, 0.0538], ["Ga", 0.3316, 0.4996, 0.0557], ["Ga", 0.4998, 0.8339, 0.0558], ["Ga", 0.5012, 0.3311, 0.0552], ["Ga", 0.6682, 0.6684, 0.0561], ["Ga", 0.8343, 0.0, 0.0548], ["Ga", 0.6668, 0.1655, 0.0548], ["Ga", 0.8327, 0.499, 0.0557], ["Ga", 0.0004, 0.8338, 0.0549], ["Ga", 0.9987, 0.3315, 0.0548], ["N", 0.0, 0.5, 0.069], ["N", 0.1667, 0.8333, 0.069], ["N", 0.0, 0.0, 0.069], ["N", 0.1667, 0.3333, 0.069], ["N", 0.3333, 0.6667, 0.069], ["N", 0.3333, 0.1667, 0.069], ["N", 0.5, 0.5, 0.069], ["N", 0.6667, 0.8333, 0.069], ["N", 0.5, 0.0, 0.069], ["N", 0.6667, 0.3333, 0.069], ["N", 0.8333, 0.6667, 0.069], ["N", 0.8333, 0.1667, 0.069], ["Ga", 0.0, 0.5, 0.1107], ["Ga", 0.1667, 0.8333, 0.1107], ["Ga", 0.0, 0.0, 0.1107], ["Ga", 0.1667, 0.3333, 0.1107], ["Ga", 0.3333, 0.6667, 0.1107], ["Ga", 0.3333, 0.1667, 0.1107], ["Ga", 0.5, 0.5, 0.1107], ["Ga", 0.6667, 0.8333, 0.1107], ["Ga", 0.5, 0.0, 0.1107], ["Ga", 0.6667, 0.3333, 0.1107], ["Ga", 0.8333, 0.6667, 0.1107], ["Ga", 0.8333, 0.1667, 0.1107], ["N", 0.1667, 0.6667, 0.1244], ["N", 0.3333, 1.0, 0.1244], ["N", 0.1667, 0.1667, 0.1244], ["N", 0.3333, 0.5, 0.1244], ["N", 0.5, 0.8333, 0.1244], ["N", 0.5, 0.3333, 0.1244], ["N", 0.6667, 0.6667, 0.1244], ["N", 0.8333, 1.0, 0.1244], ["N", 0.6667, 0.1667, 0.1244], ["N", 0.8333, 0.5, 0.1244], ["N", 0.0, 0.8333, 0.1244], ["N", 1.0, 0.3333, 0.1244], ["Ga", 0.1667, 0.6667, 0.1661], ["Ga", 0.3333, 1.0, 0.1661], ["Ga", 0.1667, 0.1667, 0.1661], ["Ga", 0.3333, 0.5, 0.1661], ["Ga", 0.5, 0.8333, 0.1661], ["Ga", 0.5, 0.3333, 0.1661], ["Ga", 0.6667, 0.6667, 0.1661], ["Ga", 0.8333, 1.0, 0.1661], ["Ga", 0.6667, 0.1667, 0.1661], ["Ga", 0.8333, 0.5, 0.1661], ["Ga", 0.0, 0.8333, 0.1661], ["Ga", 1.0, 0.3333, 0.1661], ["N", 0.0, 0.5, 0.1797], ["N", 0.1667, 0.8333, 0.1797], ["N", 0.0, 0.0, 0.1797], ["N", 0.1667, 0.3333, 0.1797], ["N", 0.3333, 0.6667, 0.1797], ["N", 0.3333, 0.1667, 0.1797], ["N", 0.5, 0.5, 0.1797], ["N", 0.6667, 0.8333, 0.1797], ["N", 0.5, 0.0, 0.1797], ["N", 0.6667, 0.3333, 0.1797], ["N", 0.8333, 0.6667, 0.1797], ["N", 0.8333, 0.1667, 0.1797], ["Ga", 0.0, 0.5, 0.2214], ["Ga", 0.1667, 0.8333, 0.2214], ["Ga", 0.0, 0.0, 0.2214], ["Ga", 0.1667, 0.3333, 0.2214], ["Ga", 0.3333, 0.6667, 0.2214], ["Ga", 0.3333, 0.1667, 0.2214], ["Ga", 0.5, 0.5, 0.2214], ["Ga", 0.6667, 0.8333, 0.2214], ["Ga", 0.5, 0.0, 0.2214], ["Ga", 0.6667, 0.3333, 0.2214], ["Ga", 0.8333, 0.6667, 0.2214], ["Ga", 0.8333, 0.1667, 0.2214], ["N", 0.1667, 0.6667, 0.2351], ["N", 0.3333, 1.0, 0.2351], ["N", 0.1667, 0.1667, 0.2351], ["N", 0.3333, 0.5, 0.2351], ["N", 0.5, 0.8333, 0.2351], ["N", 0.5, 0.3333, 0.2351], ["N", 0.6667, 0.6667, 0.2351], ["N", 0.8333, 1.0, 0.2351], ["N", 0.6667, 0.1667, 0.2351], ["N", 0.8333, 0.5, 0.2351], ["N", 0.0, 0.8333, 0.2351], ["N", 1.0, 0.3333, 0.2351], ["H", 0.3333, 1.0, 0.2568], ["H", 0.1667, 0.1667, 0.2568], ["H", 0.3333, 0.5, 0.2568], ["H", 0.5, 0.8333, 0.2568], ["H", 0.6667, 0.6667, 0.2568], ["H", 0.6667, 0.1667, 0.2568], ["H", 0.8333, 0.5, 0.2568], ["H", 0.0, 0.8333, 0.2568], ["H", 1.0, 0.3333, 0.2568], ["O", 0.8289, 0.631, 0.7053], ["O", 0.6867, 0.6953, 0.8046], ["Al", 0.0717, 0.9037, 0.9379], ["Ti", 0.1145, 0.0363, 0.8122], ["Ti", 0.6285, 0.6248, 0.6561], ["O", 0.1726, 0.9986, 0.6968], ["Al", 0.1982, 0.1622, 0.7134], ["O", 0.951, 0.479, 0.7268], ["O", 0.5534, 0.8759, 0.7326], ["O", 0.3294, 0.6691, 0.9611], ["O", 0.8141, 0.1072, 0.96], ["O", 0.5535, 0.1902, 0.8235], ["Al", 0.2724, 0.6063, 0.7753], ["Ti", 0.9322, 0.402, 0.8813], ["O", 0.7669, 0.2891, 0.6788], ["O", 0.5023, 0.1444, 0.7629], ["O", 0.0931, 0.1672, 0.7403], ["O", 0.7385, 0.3165, 0.9625], ["Ti", 0.1844, 0.719, 0.6563], ["O", 0.1042, 0.5275, 0.9098], ["Ti", 0.1689, 0.5183, 0.9447], ["O", 0.3614, 0.766, 0.6848], ["O", 0.3574, 0.2336, 0.7326], ["O", 0.9034, 0.1445, 0.7708], ["Ti", 0.5776, 0.1845, 0.8603], ["O", 0.8098, 0.6278, 0.9634], ["Al", 0.1773, 0.0456, 0.659], ["O", 0.5592, 0.7099, 0.6841], ["O", 0.6241, 0.5915, 0.7446], ["O", 0.0276, 0.7391, 0.923], ["Ti", 0.016, 0.1879, 0.658], ["O", 0.6436, 0.3503, 0.7263], ["Al", 0.7782, 0.1476, 0.7926], ["Ti", 0.4802, 0.8213, 0.9348], ["O", 0.641, 0.5551, 0.8832], ["O", 0.0372, 0.5813, 0.819], ["O", 0.2853, 0.5645, 0.8101], ["O", 0.0494, 0.5766, 0.6378], ["Ti", 0.5094, 0.8326, 0.6575], ["O", 0.5007, 0.4751, 0.6344], ["O", 0.788, 0.6687, 0.6383], ["Ti", 0.7935, 0.3254, 0.7152], ["O", 0.2514, 0.6664, 0.8636], ["O", 0.5476, 0.3842, 0.7848], ["O", 0.7931, 0.8176, 0.9168], ["O", 0.0257, 0.0312, 0.6393], ["Al", 0.1673, 0.5422, 0.8358], ["Ti", 0.6802, 0.576, 0.7792], ["O", 0.3283, 0.597, 0.7394], ["O", 0.8066, 0.4859, 0.9103], ["O", 0.6676, 0.9686, 0.9175], ["O", 0.8737, 0.6056, 0.7779], ["O", 0.1252, 0.3385, 0.6367], ["O", 0.8321, 0.1644, 0.8277], ["O", 0.0481, 0.382, 0.8558], ["O", 0.8965, 0.089, 0.8781], ["O", 0.2685, 0.1285, 0.7912], ["Al", 0.7914, 0.5438, 0.8746], ["O", 0.0253, 0.5286, 0.9633], ["O", 0.4803, 0.6855, 0.9137], ["O", 0.4852, 0.977, 0.961], ["O", 0.7853, 0.3184, 0.787], ["Ti", 0.4752, 0.9481, 0.7608], ["O", 0.6087, 0.0444, 0.8662], ["O", 0.6097, 0.7727, 0.6337], ["O", 0.1626, 0.3685, 0.9599], ["O", 0.3284, 0.1683, 0.6377], ["Ti", 0.903, 0.5754, 0.94], ["Ti", 0.7169, 0.1825, 0.936], ["O", 0.6259, 0.278, 0.6358], ["O", 0.1788, 0.8753, 0.6405], ["O", 0.1214, 0.7308, 0.6927], ["Al", 0.7792, 0.7931, 0.8354], ["O", 0.151, 0.0831, 0.85], ["Ti", 0.3803, 0.0489, 0.9366], ["O", 0.2073, 0.0195, 0.9141], ["O", 0.1764, 0.2025, 0.6782], ["O", 0.6368, 0.824, 0.9626], ["O", 0.9079, 0.9647, 0.8271], ["O", 0.2893, 0.3791, 0.7702], ["O", 0.0968, 0.2151, 0.8091], ["O", 0.851, 0.2695, 0.9098], ["O", 0.5718, 0.4683, 0.6825], ["O", 0.084, 0.8412, 0.8109], ["O", 0.4723, 0.1877, 0.6859], ["Al", 0.2302, 0.03, 0.8756], ["O", 0.3374, 0.7273, 0.634], ["Al", 0.6628, 0.5147, 0.7154], ["Ti", 0.4456, 0.7155, 0.7145], ["O", 0.3816, 0.9815, 0.7254], ["Al", 0.6849, 0.1496, 0.654], ["Al", 0.9785, 0.6416, 0.7169], ["O", 0.8539, 0.6893, 0.8479], ["Al", 0.0143, 0.7905, 0.776], ["O", 0.7588, 0.3694, 0.8631], ["Al", 0.7146, 0.9871, 0.8795], ["Al", 0.4773, 0.173, 0.7254], ["Ti", 0.4982, 0.3007, 0.6582], ["Al", 0.3685, 0.2767, 0.7702], ["O", 0.1909, 0.9081, 0.9638], ["O", 0.1575, 0.8479, 0.8666], ["O", 0.7259, 0.1536, 0.7316], ["O", 0.3934, 0.1782, 0.9612], ["Ti", 0.9664, 0.147, 0.8432], ["O", 0.6415, 0.9943, 0.6776], ["O", 0.0829, 0.7813, 0.7423], ["Ti", 0.6415, 0.7033, 0.8964], ["O", 0.9869, 0.5949, 0.872], ["O", 0.9843, 0.9292, 0.7745], ["O", 0.5376, 0.9997, 0.6351], ["Ti", 0.1833, 0.7227, 0.8904], ["Al", 0.7916, 0.9403, 0.9424], ["Al", 0.21, 0.8823, 0.7155], ["O", 0.963, 0.9598, 0.9575], ["O", 0.6817, 0.82, 0.8639], ["Al", 0.9362, 0.0234, 0.7532], ["O", 0.5505, 0.1482, 0.9197], ["O", 0.3283, 0.7901, 0.7728], ["Ti", 0.7534, 0.031, 0.7103], ["O", 0.6136, 0.0081, 0.7863], ["O", 0.9158, 0.1589, 0.6908], ["O", 0.408, 0.137, 0.8737], ["O", 0.3393, 0.8397, 0.9158], ["O", 0.8193, 0.9311, 0.7265], ["Al", 0.6006, 0.2562, 0.7903], ["Ti", 0.1063, 0.2971, 0.7747], ["Al", 0.942, 0.4855, 0.7879], ["O", 0.8365, 0.1618, 0.6362], ["O", 0.0793, 0.4576, 0.7738], ["Al", 0.0293, 0.7208, 0.8405]]}, "definitions": "The barrier for holes is the channel's valence edge less the insulator's, and that for electrons is the insulator's conduction edge less the channel's. By our own rule, the glass's valence edge passes over one filled level for every 20 anions, which in oxides usually puts it 0.2 to 0.7 eV under the highest, and with nitrogen can put it further. Its conduction edge passes over up to as many empty levels that are spread over fewer than ten atoms.", "run_times": ["r²SCAN and HSE06 on the channel's crystal (4 atoms): 11 s on 16 vCPUs (Intel Xeon).", "melt, quench and vibrations of the glass with PET-MAD, 6 runs (110 atoms): 818 to 1,363 s each on 4 vCPUs (Intel Xeon).", "r²SCAN relaxation of the glass in the DFT code, 6 runs (110 atoms): 114 to 442 s each on 16 vCPUs (AMD EPYC, Intel Xeon).", "levels of the glass in the DFT code, once with HSE06 and twice with dielectric-dependent PBE0, 6 runs (110 atoms): 258 to 387 s each on 16 vCPUs (AMD EPYC, Intel Xeon).", "melt and quench of the insulator on the channel with PET-MAD, 10 runs (298 atoms): 894 to 2,779 s each on 16 vCPUs (AMD EPYC, Intel Xeon).", "r²SCAN relaxation of the stack in the DFT code, 10 runs (388 atoms): 297 to 1,218 s each on 16 vCPUs (AMD EPYC, Intel Xeon)."]}